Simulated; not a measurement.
{"formula": "NaInSe2", "space_group": "R-3m", "property": "relaxed structure and ground state", "method": {"name": "r²SCAN", "program": "VASP 6.6.1", "in_general": "The crystal is relaxed with density functional theory in VASP, a plane-wave PAW code, using r²SCAN, a meta-GGA functional, with spin. DFT starts from a learned potential's guess (PET-MAD or PET-OMat) where that lies near the starting structure, and from the starting structure too where the guess goes far. A few collinear magnetic orders are tried wherever a moment survives, and the relaxation keeps the starting symmetry unless such an order lowers it. All this is at 0 K, for perfectly ordered crystals, without zero-point energy, spin–orbit coupling, a Hubbard U or long-range dispersion forces. VASP gives the energies, forces and stresses, and our own optimiser moves the atoms and the cell, with the stress corrected for the finite cutoff."}, "values": {"volume_Å3_per_atom": 23.99, "density_g_per_cm3": 5.12, "formation_energy_eV_per_atom": -1.014, "cohesive_energy_eV_per_atom": 3.15, "band_gap_eV": 1.49, "least_direct_gap_eV": 1.74, "magnetic_order": "none"}, "structure": {"cell": {"a": 3.992, "c": 20.864}, "sites": [["Na", "3a", 0, 0, 0], ["In", "3b", 0, 0, 0.5], ["Se", "6c", 0, 0, 0.2407]], "relaxed_in": "r²SCAN", "starting_structure": "a measured one from the Crystallography Open Database", "before_relaxation": {"space_group": "R-3m", "cell": {"a": 3.972, "c": 20.89}, "sites": [["Na", "3a", 0, 0, 0], ["In", "3b", 0, 0, 0.5], ["Se", "6c", 0, 0, 0.24]]}}, "measured": ["Measured at an unlisted temperature: a = 3.972 Å and c = 20.890 Å (Hoppe et al., Zeitschrift für anorganische und allgemeine Chemie 309, 49, 1961; COD 1537426). The relaxed volume is 0.9% larger. In the measured cell, the relaxed fractional coordinates put every atom within 0.02 Å of its measured place."], "notes_on_the_results": {"notes": ["Relaxed NaInSe₂: space group R-3m, 4 atoms in the primitive cell, 23.99 Å³ per atom, 5.12 g/cm³", "Neighbours: Na has 6 Se at 3.01 Å [NaSe₆ octahedron, angles 83 to 97°]. In has 6 Se at 2.77 Å [InSe₆ octahedron]. Se has 3 In at 2.77 Å and 3 Na at 3.01 Å. The shortest Na–Na distance is 3.99 Å and In–In 3.99 Å.", "Formation energy: −1.014 eV per atom, from bcc Na (space group Im-3m), tetragonal In (space group I4/mmm) and trigonal Se (space group P3_121).", "Magnetism: no moments survive from a start with parallel spins.", "Band gap (r²SCAN): 1.49 eV, indirect, from a point near k = (0, 0.13, 1.17) to the zone-boundary point k = (0, 0.5, 1). The least direct gap is 1.74 eV, at the zone-boundary point k = (0, 0.5, 1). Here k is in the reciprocal axes of the conventional cell."]}, "run_times": {"this_calculation": ["VASP, r²SCAN single point, 2 runs (4 atoms): 47 s (64 k-points, spin-polarised, light settings) and 72 s (242 k-points) on 4 vCPUs (Intel Xeon).", "The learned potential PET-OMat, finite-difference Hessian to precondition DFT's relaxation (4 atoms): 7 s on 4 vCPUs (AMD EPYC).", "VASP, r²SCAN relaxation (4 atoms, 64 k-points, 3 steps): 2.0 min on 4 vCPUs (Intel Xeon).", "VASP, r²SCAN single point with band energies (4 atoms, 108 k-points, bands at 148 k-points): 4.5 min on 4 vCPUs (AMD EPYC).", "Together these used 35 vCPU-minutes."]}}